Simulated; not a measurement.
{"formula": "CaMg2Se3", "space_group": "Immm", "property": "Bader charges", "method": {"name": "r²SCAN, with Bader's analysis of the density", "program": "our DFT code", "known_error": "In our tests on over 100 crystals, our DFT code's and VASP's mean charges of an element differed by 0.01 e in the median, and by about 0.3 e at most, in perchlorates, where our DFT code's match a calculation with all the electrons."}, "notes": ["A Bader charge is not an oxidation state: in a salt it's usually smaller, and in an alloy it also counts how the atoms share the space.", "Our own script averages the atoms' charges, and gives any maximum of the density on a bond between two like atoms of a non-metal or metalloid to those atoms.", "The remaining notes are on the crystal's structure and ground state.", "The gap in r²SCAN is typically 20 to 30% too narrow, by our tests."], "structure": {"cell": {"a": 3.962, "b": 5.699, "c": 11.921}, "sites": [["Ca", "2a", 0, 0, 0], ["Mg", "4i", 0, 0, 0.333], ["Se", "2d", 0.5, 0, 0.5], ["Se", "4j", 0.5, 0, 0.1786]], "relaxed_in": "r²SCAN", "starting_structure": "a calculated one from the Alexandria database"}, "values": {"mean_charges_e": {"Ca": 1.48, "Mg": 1.69, "Se": -1.62}, "mean_basin_volumes_Å3": {"Ca": 13.1, "Mg": 6.4, "Se": 36.2}}, "ground_state": {"method": "r²SCAN", "program": "our DFT code", "energy_above_hull_meV_per_atom": 38, "magnetic_order": "none"}, "run_times": {"this_property": ["Our DFT code, r²SCAN single point with Bader charges (6 atoms, 320 k-points): 12 s on 4 vCPUs (AMD EPYC)."]}}